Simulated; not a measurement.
{"formula": "Ca3Cu9Al2", "space_group": "Immm", "property": "electric field gradients and quadrupole couplings", "method": {"name": "r²SCAN", "program": "dft", "known_error": "In our tests on 74 crystals, 83 quadrupole couplings of various elements lay typically 10% from the measured ones, and within 25% four times in five, though small ones can be far off."}, "notes": ["The gradients are for atoms at rest. Vzz is the tensor's principal value of largest size. A coupling is the size of eQVzz/h, for the isotope's tabulated quadrupole moment Q (Stone, IAEA, INDC(NDS)-0833, 2021). A site's number counts its element's sites in the structure's order."], "caution": "Some of these results are doubtful; see the notes after them.", "values": {"sites": {"Ca1": {"Vzz_1e21_V_per_m2": -3.75, "asymmetry": 0.14, "isotope": "43Ca", "quadrupole_coupling_size_MHz": 3.7, "highest_NQR_line_MHz": 0.791}, "Ca2": {"Vzz_1e21_V_per_m2": -2.27, "asymmetry": 0.98, "isotope": "43Ca", "quadrupole_coupling_size_MHz": 2.24, "highest_NQR_line_MHz": 0.431}, "Cu1": {"Vzz_1e21_V_per_m2": -3.74, "asymmetry": 0.06, "Vzz_axis": "along b", "isotope": "63Cu", "quadrupole_coupling_size_MHz": 19.9, "highest_NQR_line_MHz": 9.94}, "Cu2": {"Vzz_1e21_V_per_m2": 4.33, "asymmetry": 0.21, "Vzz_axis": "at 82° to its shortest bond (to Cu)", "isotope": "63Cu", "quadrupole_coupling_size_MHz": 23.0, "highest_NQR_line_MHz": 11.6}, "Cu3": {"Vzz_1e21_V_per_m2": 5.71, "asymmetry": 0.03, "Vzz_axis": "along b", "isotope": "63Cu", "quadrupole_coupling_size_MHz": 30.4, "highest_NQR_line_MHz": 15.2}, "Al": {"Vzz_1e21_V_per_m2": 3.15, "asymmetry": 0.01, "isotope": "27Al", "quadrupole_coupling_size_MHz": 11.1, "highest_NQR_line_MHz": 3.34}}}, "structure": {"cell": {"a": 4.109, "b": 9.436, "c": 12.382}, "sites": [["Ca", "2a", 0, 0, 0], ["Ca", "4i", 0, 0, 0.2927], ["Cu", "2d", 0.5, 0, 0.5], ["Cu", "8l", 0, 0.2815, 0.1087], ["Cu", "8l", 0, 0.2986, 0.3068], ["Al", "4h", 0, 0.2046, 0.5]], "relaxed_in": "r²SCAN", "starting_structure": "a calculated one from the Alexandria database"}, "ground_state": {"method": "r²SCAN", "program": "dft", "energy_above_hull_meV_per_atom": 62, "magnetic_order": "none"}, "notes_on_the_results": {"notes": ["By Löwdin's projections, Cu1's d orbitals hold 9.76 electrons, and dxy + dx²−y² − (dxz + dyz)/2 − dz² is +0.03, with z along the axis of Vzz; Cu2's d orbitals hold 9.75 electrons, and dxy + dx²−y² − (dxz + dyz)/2 − dz² is −0.03, with z along the axis of Vzz; Cu3's d orbitals hold 9.77 electrons, and dxy + dx²−y² − (dxz + dyz)/2 − dz² is −0.03, with z along the axis of Vzz. These counts move charge from anions to cations, so they compare only between sites with like neighbours, and to about 0.03 electron. A positive imbalance makes Vzz more positive, but uneven p orbitals, which aren't counted, often outweigh it.", "At Ca1, Ca2 and Al, a coarser mesh of k-points may change the gradient by up to a quarter, or by 0.04 × 10²¹ V/m² where it is small.", "Where the asymmetry is near 1, Vzz's sign and axis say little.", "The remaining notes are on the crystal's structure and ground state.", "The crystal's relaxation moved far from the starting structure."]}, "run_times": {"this_property": ["r²SCAN single point with electric field gradients, 2 runs (14 atoms): 20 s (384 k-points) and 25 s (768 k-points) on 16 vCPUs (Intel Xeon).", "r²SCAN single point (14 atoms, 384 k-points): 31 s on 16 vCPUs (Intel Xeon).", "Together these used 20 vCPU-minutes."]}}